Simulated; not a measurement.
{"formula": "ZnCoSi2O6", "space_group": "C2/c", "property": "orbital make-up of the electronic states", "method": {"name": "r²SCAN+U (U = 2.3 eV on Co), with Löwdin's projections of the states", "program": "our DFT code", "known_error": "In our tests on eleven compounds of Cr to Ni, VASP's U, which acts on other orbitals than our DFT code's, gave the d states 1 to 9 points more of the valence edge, in one made the lowest empty state another band's, and moved the d states' centre up by up to 0.4 eV and the anion's p down by up to 0.6 in the five where those were compared, while another choice of orbitals often changes a share by 10 to 60% of itself."}, "notes": ["Our DFT code projects the states on free atoms' orbitals, made orthogonal by Löwdin's method, and our own script averages over energy, so counts and shares are approximate.", "A shell's centre is the mean energy of the middle 80% of its filled states, over all its element's atoms, and its marks are the means around their 10% and 90% points. Its count includes its share of the bonds, so a formally empty shell has one too.", "What a shell has below the lowest energy that is counted, as in the 2s bands of N, O and F, is left out, so its count can be short.", "In our tests against measurement (in arXiv:1505.05245 and arXiv:2007.11150), r²SCAN put the d states of Zn and Cd 1.6 to 3.2 eV too high.", "Energies are from the valence-band top, and states are counted down to −12 eV, or −17 for Zn 3d. A shell may have gaps between its marks, so its centre is a mean and needn't be a level. Weight in a distant band can pull a mark far out, and the centre too.", "The U lowers the filled states of the shell that it acts on and raises the empty ones, so these figures depend on its size.", "The shares of the highest filled and the lowest empty state are means over any states that are degenerate with them. Those within 0.3 eV can differ, since a flatter band nearby can outweigh that state.", "The rest of the states lies in shells that aren't named, such as most elements' outer s, or in no orbital, as between the atoms. At the lowest empty state it is so large that the named shells are a poor description. Most metals' empty p shells aren't projected on, so their neighbours' counts and shares take in part of that weight.", "The remaining notes are on the crystal's structure and ground state.", "In our tests on oxides, the gap in r²SCAN with a U missed measured ones by 0.5 eV on average, and was about as often too wide as too narrow.", "r²SCAN+U can choose the wrong magnetic order, or give one to a crystal that really has none."], "caution": "The crystal's structure or ground state is in some doubt; see the notes after the results.", "values": {"filled_shells": {"Zn 3d": {"electrons_per_atom": 9.9, "centre_eV": -4.8, "lower_mark_eV": -6.0, "upper_mark_eV": -2.5}, "Co 3d": {"electrons_per_atom": 7.2, "centre_eV": -2.23, "lower_mark_eV": -5.1, "upper_mark_eV": -0.2}, "Si 3p": {"electrons_per_atom": 0.9, "centre_eV": -5.31, "lower_mark_eV": -7.4, "upper_mark_eV": -2.5}, "O 2p": {"electrons_per_atom": 5.2, "centre_eV": -3.58, "lower_mark_eV": -6.9, "upper_mark_eV": -1.2}}, "shares_within_0.3_eV_of_the_valence_band_top_percent": {"Co 3d": 73, "O 2p": 24, "Zn 3d": 1, "the rest": 1}, "shares_within_0.3_eV_of_the_conduction_band_bottom_percent": {"Co 3d": 93, "O 2p": 3, "the rest": 4}, "shares_of_the_highest_filled_state_percent": {"Co 3d": 72, "O 2p": 25, "Zn 3d": 1, "the rest": 1}, "shares_of_the_lowest_empty_state_percent": {"O 2p": 4, "Co 3d": 2, "Zn 3d": 1, "the rest": 93}}, "structure": {"cell": {"a": 9.753, "b": 9.132, "c": 5.304, "beta": 111.01}, "sites": [["Zn", "4e", 0, 0.2357, 0.25], ["Co", "4e", 0, 0.8981, 0.25], ["Si", "8f", 0.1961, 0.4154, 0.7298], ["O", "8f", 0.1201, 0.259, 0.6241], ["O", "8f", 0.1246, 0.084, 0.1514], ["O", "8f", 0.1427, 0.4732, 0.9709]], "relaxed_in": "r²SCAN+U (U = 2.3 eV on Co)", "starting_structure": "a calculated one from the Materials Project"}, "ground_state": {"method": "r²SCAN+U", "program": "our DFT code", "energy_above_hull_meV_per_atom": 12, "magnetic_order": "antiferromagnetic"}, "notes_on_the_results": {"notes": ["The remaining notes are on the crystal's structure and ground state.", "The electrons with a U may settle in several states, and this is the lowest that a search found in this cell."]}, "run_times": {"this_property": ["Our DFT code, r²SCAN+U single point with density of states (40 atoms, 45 k-points, 396-point k-mesh for the density of states, spin-polarised): 7.0 min on 16 vCPUs (AMD EPYC)."]}}